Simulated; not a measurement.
{"material": "amorphous Si₆₈B₂₀Al₁₂ oxide", "family": "silicate glasses and oxynitrides", "design": {"base": "Si", "second": "B", "second_percent": 20, "third": "Al", "third_percent": 12, "fourth": null, "fourth_percent": 0, "nitrogen": 0}, "nominal_atomic_percent": {"Al": 4.23, "B": 7.04, "O": 64.79, "Si": 23.94}, "method": "One cell of this glass, which learned potentials quenched from the melt and DFT then relaxed. One cell's values scatter about the glass's. Springs kept the hot anions from pairing. So fast a quench leaves more disorder than a real glass has, and the composition may really crystallise or unmix. VASP then calculated the cells in r²SCAN+rVV10 at one k-point, without spin. A cell counts as relaxed if no force is over 0.15 eV/Å. A learned potential proposes how the ions follow a strain or a field, and directions in which it slides are pinned. That can leave one cell's modulus a fifth too high. The moduli are Voigt's averages, an upper bound. Neighbours are counted within 1.32 times the cation's usual distance to its three nearest anions, and their means are over the cations. The mean bond length averages each kind of bond's median. The formation energy is from the elements' crystals and molecules, whose runs had their own cutoff and k-meshes, with no correction. The electrons' responses are plain r²SCAN's. The spectrum is of independent electrons on a finer mesh, with the empty bands raised by HSE06's shift. Tauc's line is fitted where α is 30,000 to 200,000 per cm, and no gap is given where it ends well below the cells' lowest transitions. The index is at 633 nm, from ε∞ in a finite field, with that spectrum's dispersion.", "check_against_measurements": {"summary": "Against measurements on dense films and bulk glasses of oxides and oxynitrides, this method's mean error, and its root-mean-square error in a change, were: density 1% low and 5% (45 cases); Young's modulus 18% low and 21% (29 cases); index 1% high and 3% (34 cases); dielectric constant κ 3% low and 37% (76 cases); Tauc gap 13% low and 23% (31 cases, and 1 with no value). Over amorphous materials of all sorts, they were 1% high and 2% for 50 bond lengths, and 1% high and 13% for 53 coordination numbers. No formation energy or thermal conductivity was compared.", "properties": {"density": {"bar": "met", "least_change_taken_as_resolved": "12%"}, "Young's modulus": {"bar": "missed, with an error in a change of 21% (23% among films), against a bar of 11% and 64% for predicting no change", "least_change_taken_as_resolved": "26%"}, "refractive index": {"bar": "missed, with an error in a change of 4.1% among films, against a bar of 3.5% and 19% for predicting no change", "least_change_taken_as_resolved": "7%"}, "dielectric constant κ": {"bar": "missed, with an error in a change of 37% (45% among films), against a bar of 15% and 90% for predicting no change", "least_change_taken_as_resolved": "57%"}, "Tauc gap": {"bar": "missed, with an error in a change of 23%, against a bar of 9% and 39% for predicting no change", "least_change_taken_as_resolved": "26%"}, "mean bond length": {"bar": "missed, with an error in a change of 2.7% among films, against a bar of 2% and 22% for predicting no change", "least_change_taken_as_resolved": "4%"}, "mean coordination number": {"bar": "missed, with an error in a change of 13% (15% among films), against a bar of 10% and 69% for predicting no change", "least_change_taken_as_resolved": "17%"}}}, "caution": "Some of these results are doubtful; see the notes after them.", "atoms_in_the_cell": {"Al": 5, "B": 7, "O": 66, "Si": 24}, "density_g_per_cm3": 2.297, "youngs_modulus_gpa": 62.661, "mean_coordination": 3.806, "mean_bond_length_angstrom": 1.602, "formation_energy_ev_per_atom": -2.905, "bulk_modulus_gpa": 29.813, "shear_modulus_gpa": 27.251, "failures": [], "structure_from_the_learned_potential": {"cubic_cell_side_angstrom": 11.238, "positions_angstrom": {"Al": [[9.968, 3.043, 4.187], [5.743, 0.676, 5.786], [5.331, 6.329, 6.944], [7.657, 1.786, 4.315], [9.039, 0.248, 5.908]], "B": [[10.49, 6.654, 1.333], [0.569, 7.507, 8.428], [1.109, 4.833, 0.806], [7.614, 4.724, 4.338], [9.337, 8.114, 2.988], [3.004, 7.536, 7.745], [9.416, 1.616, 8.606]], "O": [[7.135, 8.769, 10.471], [6.882, 7.124, 6.667], [4.495, 0.484, 4.612], [2.211, 2.391, 9.304], [8.629, 2.391, 9.382], [9.453, 7.725, 6.061], [8.151, 8.617, 3.293], [6.844, 3.825, 10.749], [10.599, 1.257, 0.693], [7.359, 0.128, 5.348], [3.056, 4.029, 3.363], [4.299, 6.313, 5.504], [1.776, 6.962, 8.148], [6.918, 11.152, 9.17], [8.272, 3.591, 3.909], [7.031, 11.111, 0.517], [10.604, 3.842, 5.523], [6.26, 4.646, 4.486], [3.1, 8.376, 4.342], [3.016, 2.001, 0.468], [5.11, 0.475, 7.34], [9.375, 1.501, 4.714], [5.016, 1.048, 1.703], [4.165, 6.969, 8.092], [9.146, 10.69, 10.397], [9.178, 4.907, 9.739], [0.338, 8.874, 8.493], [2.642, 0.419, 2.7], [4.936, 4.596, 1.357], [10.776, 3.061, 2.679], [0.2, 5.996, 0.853], [2.963, 8.705, 6.976], [9.148, 3.399, 0.589], [0.538, 3.688, 0.415], [10.719, 6.768, 8.801], [5.919, 6.202, 10.664], [2.419, 8.974, 9.973], [9.202, 1.03, 7.477], [4.242, 3.957, 10.23], [0.459, 10.469, 10.659], [10.447, 8.293, 3.689], [9.508, 7.328, 1.757], [4.191, 3.273, 5.596], [1.839, 4.237, 5.892], [5.692, 7.907, 3.988], [8.305, 5.846, 4.699], [0.762, 2.129, 7.122], [4.612, 10.13, 9.388], [2.148, 10.612, 5.172], [10.788, 1.303, 9.307], [3.849, 6.458, 2.828], [6.071, 10.055, 2.62], [0.78, 8.386, 5.655], [2.36, 5.107, 1.115], [10.1, 10.195, 5.648], [11.196, 4.366, 7.993], [8.914, 5.521, 7.245], [2.196, 1.934, 4.696], [3.373, 10.632, 0.455], [7.35, 1.227, 2.733], [5.839, 4.628, 7.114], [1.652, 11.184, 8.485], [4.724, 1.463, 9.735], [6.493, 2.364, 5.602], [6.607, 7.622, 1.52], [4.609, 8.342, 0.05]], "Si": [[6.577, 8.556, 2.845], [5.476, 4.667, 11.045], [8.301, 6.599, 6.183], [9.997, 5.385, 8.41], [0.492, 3.681, 6.611], [6.391, 0.258, 1.948], [1.147, 1.475, 8.515], [10.558, 2.826, 1.137], [6.095, 7.721, 11.232], [5.34, 0.231, 8.869], [10.482, 8.706, 5.313], [10.493, 0.272, 10.681], [1.24, 9.866, 9.354], [2.797, 3.422, 4.858], [5.682, 3.796, 5.771], [4.233, 7.225, 4.215], [2.26, 9.041, 5.553], [2.921, 0.522, 4.318], [3.487, 0.717, 1.368], [3.568, 2.47, 10.238], [3.604, 5.01, 2.203], [7.534, 10.369, 10.441], [3.788, 9.532, 10.612], [8.408, 3.652, 10.409]]}}, "structure_relaxed_by_dft": {"cubic_cell_side_angstrom": 11.195, "positions_angstrom": {"Al": [[9.934, 3.053, 4.162], [5.724, 0.676, 5.76], [5.315, 6.326, 6.956], [7.633, 1.783, 4.304], [9.026, 0.241, 5.873]], "B": [[10.451, 6.64, 1.299], [0.545, 7.48, 8.379], [1.1, 4.777, 0.803], [7.563, 4.712, 4.316], [9.321, 8.117, 2.946], [2.988, 7.504, 7.744], [9.385, 1.599, 8.571]], "O": [[7.112, 8.721, 10.396], [6.847, 7.145, 6.66], [4.479, 0.509, 4.579], [2.195, 2.408, 9.236], [8.598, 2.371, 9.344], [9.433, 7.69, 6.04], [8.141, 8.63, 3.257], [6.801, 3.784, 10.711], [10.571, 1.215, 0.71], [7.342, 0.13, 5.327], [3.091, 4.003, 3.388], [4.284, 6.293, 5.515], [1.75, 6.922, 8.101], [6.893, 11.128, 9.127], [8.232, 3.584, 3.887], [7.024, 11.041, 0.518], [10.544, 3.881, 5.492], [6.203, 4.619, 4.463], [3.151, 8.384, 4.347], [2.969, 1.996, 0.454], [5.065, 0.465, 7.3], [9.356, 1.508, 4.695], [4.983, 1.036, 1.653], [4.152, 6.946, 8.111], [9.123, 10.63, 10.333], [9.124, 4.891, 9.734], [0.325, 8.852, 8.416], [2.613, 0.431, 2.694], [4.925, 4.584, 1.353], [10.76, 3.069, 2.666], [0.187, 5.933, 0.874], [2.961, 8.682, 6.979], [9.102, 3.343, 0.599], [0.535, 3.64, 0.372], [10.648, 6.757, 8.774], [5.905, 6.171, 10.593], [2.412, 8.905, 9.899], [9.187, 0.996, 7.448], [4.204, 3.957, 10.18], [0.478, 10.412, 10.601], [10.429, 8.248, 3.663], [9.492, 7.361, 1.701], [4.166, 3.263, 5.661], [1.821, 4.254, 5.886], [5.722, 7.828, 3.972], [8.243, 5.838, 4.686], [0.726, 2.129, 7.071], [4.605, 10.079, 9.363], [2.136, 10.584, 5.178], [10.759, 1.301, 9.276], [3.824, 6.435, 2.835], [6.011, 10.0, 2.598], [0.808, 8.321, 5.626], [2.344, 5.048, 1.143], [10.096, 10.155, 5.591], [11.12, 4.344, 7.982], [8.843, 5.497, 7.23], [2.174, 1.941, 4.704], [3.312, 10.579, 0.442], [7.301, 1.217, 2.731], [5.858, 4.636, 7.11], [1.658, 11.15, 8.43], [4.693, 1.458, 9.697], [6.475, 2.362, 5.593], [6.612, 7.579, 1.5], [4.594, 8.302, 0.072]], "Si": [[6.568, 8.518, 2.822], [5.449, 4.647, 10.993], [8.257, 6.59, 6.17], [9.926, 5.37, 8.398], [0.467, 3.692, 6.589], [6.353, 0.247, 1.931], [1.137, 1.48, 8.461], [10.526, 2.793, 1.129], [6.081, 7.682, 11.173], [5.31, 0.228, 8.83], [10.469, 8.657, 5.285], [10.466, 0.252, 10.637], [1.247, 9.822, 9.284], [2.792, 3.42, 4.88], [5.662, 3.79, 5.78], [4.244, 7.195, 4.213], [2.273, 9.013, 5.548], [2.9, 0.533, 4.308], [3.445, 0.711, 1.347], [3.535, 2.471, 10.186], [3.599, 4.983, 2.211], [7.51, 10.32, 10.38], [3.762, 9.474, 10.573], [8.364, 3.618, 10.38]]}}, "notes_on_the_results": {"known_limit": "Over the 6 cells of amorphous Si₆₈B₂₀Al₁₂ oxide, 3 of the 42 B atoms have only two neighbours. The learned potential's fast quench often leaves such atoms, so boron's coordination here, and the properties that depend on it, needn't be a real glass's."}, "run_times": ["melt and quench on the learned potential PET-MAD-S 1.6 (with VASP's single points, to correct its pressure), 6 runs (97 to 102 atoms): 2,914 to 9,785 s each on 4 vCPUs (AMD EPYC, Intel Xeon).", "r²SCAN+rVV10 relaxation in VASP, 6 runs (97 to 102 atoms): 234 to 694 s each on 16 vCPUs (AMD EPYC, Intel Xeon).", "r²SCAN response to a field in VASP, 4 runs (97 to 102 atoms): 774 to 1,760 s each on 16 vCPUs (AMD EPYC, Intel Xeon).", "r²SCAN+rVV10 force constants in VASP, 4 runs (97 to 102 atoms): 660 to 784 s each on 16 vCPUs (AMD EPYC, Intel Xeon).", "r²SCAN+rVV10 elastic constants in VASP, 6 runs (97 to 102 atoms): 693 to 1,325 s each on 16 vCPUs (AMD EPYC, Intel Xeon).", "HSE06 levels in VASP, 4 runs (97 to 102 atoms): 106 to 163 s each on 16 vCPUs (AMD EPYC, Intel Xeon).", "r²SCAN optical spectrum in VASP, 4 runs (97 to 102 atoms): 381 to 656 s each on 16 vCPUs (AMD EPYC, Intel Xeon).", "r²SCAN response to a field in VASP (again, by damped steps, as the Born charges had missed their sum rule), 3 runs (97 to 102 atoms): 944 to 2,067 s each on 16 vCPUs (AMD EPYC, Intel Xeon)."]}